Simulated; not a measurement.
{"formula": "Hf2S", "space_group": "P6_3/mmc", "property": "barrier to an atom's migration", "of": {"atom": "S", "mechanism": "interstitial", "path": "the easiest that leads in all three directions"}, "method": {"name": "r²SCAN in a supercell, on paths from nudged elastic bands in the learned potential PET-MAD", "program": "The DFT code, with UPET 0.3.1 and ASE 3.30 for the paths"}, "notes": ["The barrier is the least energy, above the lowest form of one isolated interstitial, at which the hops that were found join into one network in three directions. The energy to make the interstitial, its binding to other defects, and zero-point motion are left out.", "The supercell has 54 atoms and repeats every 10.1 Å, with the crystal's lattice held. The interstitial is neutral, since the crystal is a metal.", "The potential's own figures, the hops' lengths and the size corrections come from structures that the learned potential PET-MAD relaxed and DFT didn't. The potential was trained on r²SCAN.", "Each energy has its own size correction, for the strain between the defect and its periodic copies, which the potential finds in a cell of 324 atoms.", "The search follows a limited number of forms and hops, and can miss a lower path.", "Fixed settings of the search for hops, unless a run says otherwise: BFGS relaxes the defect's forms to 0.015 eV/Å or for 150 steps, whichever comes first. Each hop is first relaxed halfway along, in up to 5 of the roomiest ways past the atoms in between. Only hops that may bear on a barrier, and a few more, get a band, by one of those ways. Another way gets one only if its middle lies below that band's top, so a lower way can be missed. A band starts with 5 to 9 images between its ends, and has springs of 1 eV/Å² and the improved tangent. FIRE moves it to 0.3 eV/Å or for 25 steps, and then, with its top image climbing and looser limits for the others, to 0.04 eV/Å or for 80 steps. A band that passes a resting place is split there. A top image that hasn't settled is then moved on its own, by BFGS. A hop is given up if its ends relax to other places, if over 0.12 eV/Å is left on its top image, or if an atom jumps over 2.2 Å between images. In a larger cell BFGS relaxes each form and saddle to 0.01 eV/Å or for 110 steps, with a saddle kept from moving along its band. Any band still running 120 minutes into the search is stopped, and so is any relaxation at 180 minutes.", "Fixed settings of DFT's correction of a hop: it takes up to 10 quasi-Newton steps, which start from the potential's force constants and move no atom over 0.2 Å. They end once the next is predicted to change the energy by under 0.02 eV, or 0.06 after the last that is allowed, and that change is added. A saddle whose first forces reach 0.15 eV/Å (rms) is also tested by a step off it, if any step is left.", "The values leave out spin–orbit coupling."], "caution": "Some of these results are doubtful; see the notes after them.", "values": {"barrier_in_all_three_directions_eV": 4.18, "hops_calculated_in_DFT": [{"between": "two like interstitial sites", "atoms_move_in_step": false, "atoms_move_by_Å": [4.48, 2.94], "saddle_above_the_lowest_form_eV": 4.18}], "neighbours_of_the_atom_that_moves_farthest": {"at_the_limiting_saddle": "3 Hf at 2.31 to 2.50 Å, 2 more Hf at 2.75 to 3.26 Å and 2 S at 3.31 Å", "nearest_other_atom_there": "Hf at 3.44 Å", "nearest_Hf_there_had_they_not_moved": "1.73 to 2.55 Å"}, "size_correction_in_the_barrier_eV": -0.15, "by_the_learned_potential_alone": {"barrier_in_all_three_directions_eV": 4.22, "energies_along_the_limiting_hop_without_size_correction_eV": [0.0, 2.27, 3.12, 1.55, 0.0, 0.5, 3.0, 4.36, 2.87, 4.37, 3.19, 0.75, 0.0], "limiting_hop_bows_by_Å": 2.1}}, "structure": {"cell": {"a": 3.381, "c": 11.74}, "sites": [["Hf", "4f", "1/3", "2/3", 0.1005], ["S", "2b", 0, 0, 0.25]], "relaxed_in": "r²SCAN", "starting_structure": "a calculated one from the Materials Project"}, "ground_state": {"method": "r²SCAN", "program": "dft", "energy_above_hull_meV_per_atom": 0, "magnetic_order": "none"}, "notes_on_the_results": {"notes": ["As the potential relaxes it, without DFT, the interstitial is at (0.00, 0.00, 0.00), with 6 Hf at 2.41 Å and 2 S at 3.03 Å.", "As the potential relaxes it, the path of the 4.18 eV hop bows 2.1 Å, so there may be other ways between its ends, which weren't followed.", "In the potential, and before any correction for the cell's size, the limiting hop has a resting place on the way, 4.37 eV below the saddle.", "On the potential's interstitial and saddle, r²SCAN found forces of 0.19 eV/Å (rms). Relaxing them in r²SCAN moved atoms by up to 0.25 Å. That took 1 step for the interstitial and 2 steps for the saddle.", "Of 3 candidate hops, the potential has a finished band for 2. With no correction for the cell's size, it has the limiting hop's top at 4.37 eV. The lowest hop that this calculation left to the potential is one of 3.38 Å along a, with its top at 2.47 eV.", "The easiest path, which crosses the crystal in the ab plane, takes 2.08 eV, by a calculation that rests partly on structures which only the potential relaxed.", "The potential's own barrier is rough, as any over 3 eV is, since a potential learns few cells that are so squeezed.", "In the supercell the potential has 2.47 eV for the saddle that limits its own easiest path, and on the same structures, with no atom moved, a second potential, PET-OMat, has 2.65 eV."]}, "run_times": {"this_property": ["The learned potential PET-MAD, relaxations and nudged elastic bands for an interstitial's hops, then single points of the smaller cell in PET-OMat (55 atoms, at least 2 paths, minima and saddles relaxed again with 325 atoms): 39 min on 16 vCPUs (AMD EPYC).", "The learned potential PET-MAD, finite-difference Hessian to precondition DFT's steps, 2 runs (55 atoms): 38 to 51 s each on 4 vCPUs (AMD EPYC).", "r²SCAN single point, 6 runs (55 atoms, 4×4×4 k-mesh): 48 s to 3.5 min each on 16 vCPUs (AMD EPYC), summing to 13 min.", "Together these used 14 vCPU-hours."]}}